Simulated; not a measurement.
{"series": "Binding of C₃H₄N₂, to give Co(III) with n × imidazole, at a net charge of +3", "what_changes": "the number of ligands, n", "about": "These values are gathered from the members' own records, and the series may have further members that aren't given here. A pair of members is compared in the methods that have both. The methods disagree on it if two put it in opposite orders, each by more than any stated margin, and it's otherwise too close to tell if one is within that margin. Signs are counted likewise. A percentage is null where the mean size is within the margin. Agreement between methods doesn't show that they're right.", "quantities": [{"quantity": "log₁₀ K of binding, with 12 outer waters", "methods_and_checks": ["Single points in def2-TZVPD and SMD water, with any CCSD(T) in a local approximation (DLPNO) and near its basis limit, on B3LYP-D4's structures and vibrations of the lowest forms that a learned potential proposed, at 25 °C. Any CCSD(T) has ωB97M-V's outer waters. All methods share their arrangements, which scatter by about 6 kJ/mol a solute, so small differences between members may be chance. Against 553 binding constants that were measured, or follow from measured constants, ωB97M-V's values with 12 outer waters were 2.5 powers of ten off on average (50% of their mean size), with a mean error of +1.8. The other methods' average misses were: PBE0-D3(BJ) 3.3, r²SCAN-D4 2.9, CCSD(T) 2.5 (on 131). Between like-charged cases that differ only in the ion or the ligand, the 2741 changes were off by 67% of their measured mean size, and 92% of the 1754 of a power of ten or more had the right sign. Within one oxidation state, the 2708 changes were off by 67% of their measured mean size, and 92% of the 1736 of a power of ten or more had the right sign. The check of ωB97M-V, whose marks were 2 powers of ten, 50% and 85%, was missed."]}, {"quantity": "log₁₀ K of binding, with no outer waters", "methods_and_checks": ["Single points in def2-TZVPD and SMD water, with any CCSD(T) in a local approximation (DLPNO) and near its basis limit, on B3LYP-D4's structures and vibrations of the lowest forms that a learned potential proposed, at 25 °C. Each species' form was chosen by ωB97M-V, allowing for outer waters, and so needn't be its lowest without them, or in another method. Against 553 binding constants that were measured, or follow from measured constants, ωB97M-V's values with no outer waters were 9.3 powers of ten off on average (185% of their mean size), with a mean error of +9.3. The other methods' average misses were: PBE0-D3(BJ) 10.0, r²SCAN-D4 10.1, LC-ωPBE-D3(BJ) 10.4, CCSD(T) 9.1 (on 188). Between like-charged cases that differ only in the ion or the ligand, the 2741 changes were off by 121% of their measured mean size, and 93% of the 1754 of a power of ten or more had the right sign. Within one oxidation state, the 2708 changes were off by 120% of their measured mean size, and 93% of the 1736 of a power of ten or more had the right sign. The check of ωB97M-V, whose marks were 2 powers of ten, 50% and 85%, was missed."], "members": [{"member": "n = 1", "note": "[Co(H₂O)₆]³⁺ + C₃H₄N₂ ⇌ [Co(C₃H₄N₂)(H₂O)₅]³⁺ + H₂O. Its record lists a doubt.", "ωB97M-V": 10.6, "PBE0-D3(BJ)": 11.1, "r²SCAN-D4": 10.5, "LC-ωPBE-D3(BJ)": 12.5, "CCSD(T)": 12.1}, {"member": "n = 2", "note": "[Co(C₃H₄N₂)(H₂O)₅]³⁺ + C₃H₄N₂ ⇌ [Co(C₃H₄N₂)₂(H₂O)₄]³⁺ + H₂O. Its record lists a doubt.", "ωB97M-V": 10.4, "PBE0-D3(BJ)": 10.9, "r²SCAN-D4": 10.8, "LC-ωPBE-D3(BJ)": 12.5}], "agreement": {"margin": 0.5, "all methods": {"on_each_member's_sign": {"agree": 2, "disagree": 0}, "on_each_pair's_order": {"agree": 0, "disagree": 0, "too_close_to_tell": 1}}, "PBE0-D3(BJ) against ωB97M-V": {"on_each_member's_sign": {"agree": 2, "disagree": 0}, "on_each_pair's_order": {"agree": 0, "disagree": 0, "too_close_to_tell": 1}, "mean_difference": 0.5, "mean_absolute_difference_as_percent_of_the_mean_size": 4.8, "mean_absolute_difference_in_changes_between_members_as_percent_of_their_mean_size": null}, "r²SCAN-D4 against ωB97M-V": {"on_each_member's_sign": {"agree": 2, "disagree": 0}, "on_each_pair's_order": {"agree": 0, "disagree": 0, "too_close_to_tell": 1}, "mean_difference": 0.15, "mean_absolute_difference_as_percent_of_the_mean_size": 2.4, "mean_absolute_difference_in_changes_between_members_as_percent_of_their_mean_size": null}, "LC-ωPBE-D3(BJ) against ωB97M-V": {"on_each_member's_sign": {"agree": 2, "disagree": 0}, "on_each_pair's_order": {"agree": 0, "disagree": 0, "too_close_to_tell": 1}, "mean_difference": 2.0, "mean_absolute_difference_as_percent_of_the_mean_size": 19.0, "mean_absolute_difference_in_changes_between_members_as_percent_of_their_mean_size": null}}}, {"quantity": "the product's shortest bond from the centre to that ligand, in Å", "methods_and_checks": ["B3LYP-D4 in C-PCM water, with no outer waters. Each species' form was chosen by ωB97M-V, allowing for outer waters, and so needn't be its lowest without them, or in another method."], "members": [{"member": "n = 1", "note": "In [Co(C₃H₄N₂)(H₂O)₅]³⁺.", "B3LYP-D4": 1.9}, {"member": "n = 2", "note": "In [Co(C₃H₄N₂)₂(H₂O)₄]³⁺.", "B3LYP-D4": 1.898}]}]}